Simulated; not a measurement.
{"formula": "Ru5Al4Sn", "space_group": "P4/mmm", "property": "relaxed structure and formation energy", "method": {"name": "r²SCAN", "program": "dft", "known_error": "On alloys and other crystals with few anions or none in our tests, it missed measured formation enthalpies by 0.05 eV per atom and volumes by 1.5% on average. Its competing phases and elements may have used any of our builds. Put on one zero, their energies agreed within 0.13 meV per atom in nine of ten, but about one magnetic run in fifty ended in another state."}, "notes": ["A learned potential took the relaxation's first steps, and DFT finished it. No distortion of lower symmetry was looked for, except any that an order of spins or orbitals brings, so the crystal may be unstable against one.", "The values with spin–orbit coupling rest on a further run, with no atom moved. All the others leave it out.", "The hull is built from a list of measured and predicted phases of these elements, in the same method. Most of those were relaxed by a learned potential and then loosely by DFT, which in a few left the potential's cell as it was.", "In our tests the cohesive energies of 22 transition metals missed by 0.4 eV per atom on average, and a compound carries its elements' errors in proportion.", "The states at the Fermi level are averaged over about 0.1 eV.", "A label such as Ru1 counts that element's sites, in the structure's order.", "The formation energy is relative to hcp Ru, fcc Al and grey Sn.", "Our list of phases has no other structure of this formula, so none was compared.", "r²SCAN puts grey tin, the reference for Sn, about 0.1 eV per atom too far below white tin, the metal (against the real difference in Mehl et al., arXiv:2010.07168). So a metal's formation energy can be about 0.1 eV too high for each Sn atom, as our fit to measured intermetallics also finds, with a wide scatter. That changes its energy above the hull only where elemental Sn is a competing phase."], "values": {"formation_energy_eV_per_atom": -0.573, "energy_above_hull_meV_per_atom": 22, "cohesive_energy_eV_per_atom": 5.48, "band_gap_eV": 0.0, "states_at_fermi_level_per_eV_per_atom": 0.67, "unenhanced_sommerfeld_coefficient_mJ_per_K2_per_mol_of_atoms": 1.58, "density_g_per_cm3": 8.76, "volume_Å3_per_atom": 13.88, "magnetic_order": "none", "formation_energy_with_spin_orbit_eV_per_atom": -0.57, "band_gap_with_spin_orbit_eV": 0.0, "states_at_fermi_level_with_spin_orbit_per_eV_per_atom": 0.65, "dimensions_of_bonding": 3, "is_polar": false, "nearest_neighbours_Å": {"Ru–Al": 2.59, "Ru–Sn": 2.7}, "neighbours": {"Ru1": "8 Al at 2.60 Å and 6 Ru (2 at 2.94 and 4 at 3.03 Å)", "Ru2": "8 Al (4 at 2.59 and 4 at 2.60 Å) and 6 Ru (1 at 2.94, 1 at 2.97 and 4 at 3.03 Å)", "Ru3": "4 Al at 2.63 Å, 4 Sn at 2.70 Å and 5 Ru (1 at 2.97 and 4 at 3.03 Å)", "Al1": "8 Ru at 2.60 Å and 6 Al (1 at 2.92, 1 at 2.94 and 4 at 3.03 Å)", "Al2": "8 Ru (4 at 2.59 and 4 at 2.63 Å) and 5 Al (1 at 2.92 and 4 at 3.03 Å)", "Sn": "8 Ru at 2.70 Å and 4 Sn at 3.03 Å"}, "shortest_distances_of_other_pairs_Å": {"Al–Sn": 3.16}, "lowest_mixture_of_other_formulas": [{"formula": "RuAl", "space_group": "Pm-3m", "share_of_atoms": 0.8, "formation_energy_eV_per_atom": -0.712, "structure_is_from": "the Materials Project"}, {"formula": "Ru2Sn3", "space_group": "P-4c2", "share_of_atoms": 0.167, "formation_energy_eV_per_atom": -0.151, "structure_is_from": "the Materials Project"}, {"formula": "Ru", "share_of_atoms": 0.033}], "energy_above_that_mixture_meV_per_atom": 22}, "structure": {"cell": {"a": 3.032, "c": 15.09}, "sites": [["Ru", "1a", 0, 0, 0], ["Ru", "2g", 0, 0, 0.1946], ["Ru", "2g", 0, 0, 0.3912], ["Al", "2h", 0.5, 0.5, 0.0973], ["Al", "2h", 0.5, 0.5, 0.2906], ["Sn", "1d", 0.5, 0.5, 0.5]], "relaxed_in": "r²SCAN", "before_relaxation": {"source": "a calculated one from the Alexandria database", "space_group": "P4/mmm", "cell": {"a": 3.06, "c": 15.185}, "sites": [["Ru", "1a", 0, 0, 0], ["Ru", "2g", 0, 0, 0.1944], ["Ru", "2g", 0, 0, 0.3908], ["Al", "2h", 0.5, 0.5, 0.0975], ["Al", "2h", 0.5, 0.5, 0.2904], ["Sn", "1d", 0.5, 0.5, 0.5]]}}, "notes_on_the_results": {"notes": ["No lower state came from starting with parallel or opposed spins."]}, "run_times": {"relaxation_and_ground_state": ["The learned potential PET-MAD, first guess at the structure, which DFT may not use (10 atoms): 10 s on 4 vCPUs (Intel Xeon).", "r²SCAN single point, 10 runs: from 10 s (10 atoms, 256 k-points, light settings) to 31 s (20 atoms, 128 k-points, spin-polarised, light settings) on 4 vCPUs (AMD EPYC), summing to 3.2 min.", "r²SCAN single point (20 atoms, 128 k-points, spin-polarised, light settings): 14 s on 16 vCPUs (AMD EPYC).", "r²SCAN relaxation (10 atoms, 288 k-points, 5 steps): 14 s on 4 vCPUs (AMD EPYC).", "r²SCAN single point with band energies (10 atoms, 324 k-points, bands at 162 k-points): 9 s on 16 vCPUs (AMD EPYC).", "r²SCAN single point with density of states (10 atoms, 162 k-points, 1,296-point k-mesh for the density of states): 20 s on 4 vCPUs (AMD EPYC).", "r²SCAN+SOC single point with density of states (10 atoms, 162 k-points, 1,296-point k-mesh for the density of states): 22 s on 16 vCPUs (AMD EPYC).", "Together these used 28 vCPU-minutes."]}}